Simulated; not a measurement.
{"formula": "LaRhGa4Ge2", "space_group": "P4/mmm", "property": "electric field gradients and quadrupole couplings", "method": {"name": "r²SCAN", "program": "dft", "known_error": "In our tests on 74 crystals, 83 quadrupole couplings of various elements lay typically 10% from the measured ones, and within 25% four times in five, though small ones can be far off."}, "notes": ["The gradients are for atoms at rest. Vzz is the tensor's principal value of largest size. A coupling is the size of eQVzz/h, for the isotope's tabulated quadrupole moment Q (Stone, IAEA, INDC(NDS)-0833, 2021)."], "caution": "Some of these results are doubtful; see the notes after them.", "values": {"sites": {"La": {"Vzz_1e21_V_per_m2": 1.76, "asymmetry": 0.0, "isotope": "139La", "quadrupole_coupling_size_MHz": 8.79, "highest_NQR_line_MHz": 1.88}, "Rh": {"Vzz_1e21_V_per_m2": 0.59, "asymmetry": 0.0}, "Ga": {"Vzz_1e21_V_per_m2": 9.42, "asymmetry": 0.56, "Vzz_axis": "at right angles to c", "isotope": "69Ga", "quadrupole_coupling_size_MHz": 38.9, "highest_NQR_line_MHz": 20.5}, "Ge": {"Vzz_1e21_V_per_m2": 0.75, "asymmetry": 0.0, "isotope": "73Ge", "quadrupole_coupling_size_MHz": 3.57, "highest_NQR_line_MHz": 0.594}}}, "structure": {"cell": {"a": 4.394, "c": 7.87}, "sites": [["La", "1a", 0, 0, 0], ["Rh", "1b", 0, 0, 0.5], ["Ga", "4i", 0, 0.5, 0.335], ["Ge", "2h", 0.5, 0.5, 0.1524]], "relaxed_in": "r²SCAN", "starting_structure": "a calculated one, made by putting other elements into a structure from the Materials Project or the Crystallography Open Database and relaxing it with the learned potential PET-OMat"}, "ground_state": {"method": "r²SCAN", "program": "dft", "energy_above_hull_meV_per_atom": 23, "magnetic_order": "none"}, "notes_on_the_results": {"notes": ["By Löwdin's projections, Ga's p orbital along the axis of Vzz holds 0.53 electrons, and the two across it 0.74 each on average. These counts move charge from anions to cations, so they compare only between sites with like neighbours, and to about 0.03 electron. In our tests such counts followed large changes of a gradient, but not always those of about 10%.", "At La, Rh and Ge, a coarser mesh of k-points may change the gradient by up to a quarter, or by 0.04 × 10²¹ V/m² where it is small."]}, "run_times": {"this_property": ["r²SCAN single point with electric field gradients (8 atoms, 2,700 k-points): 16 s on 16 vCPUs (AMD EPYC).", "r²SCAN single point with electric field gradients (8 atoms, 1,210 k-points): 26 s on 4 vCPUs (AMD EPYC).", "r²SCAN single point (8 atoms, 576 k-points): 26 s on 4 vCPUs (AMD EPYC).", "Together these used 7.7 vCPU-minutes."]}}